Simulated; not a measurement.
{"formula": "NbMo3Fe8", "space_group": "P3m1", "property": "plasma frequency and Fermi velocity", "method": {"name": "r²SCAN", "program": "The DFT code and BoltzTraP2 26.3.1", "known_error": "In our tests on 28 metals, its plasma frequencies missed the measured ones by 13% in the median and were mostly too high, most of all in the magnets Fe and FeSn, at 1.7 and 2.6 times the measured."}, "notes": ["BoltzTraP2 interpolated the bands from 1117 irreducible k-points. The sums over the Fermi surface are at 300 K, without spin–orbit coupling. The plasma frequency is Drude's, unscreened. All electrons are taken to have one mean free path λ, which isn't calculated. Correlations that make electrons heavier are left out.", "These are the figures of the magnetic order that is given, and can change much with that order.", "The remaining notes are on the crystal's structure and ground state.", "r²SCAN puts the magnetic metals Cr, Fe and Co too low in energy beside many of their compounds, so one that has been made can seem unstable, most of all where that element is among its competing phases.", "r²SCAN can give a metal moments that are too large, or that the real one lacks, and can choose the wrong order."], "values": {"plasma_frequency_eV": 2.69, "rms_fermi_velocity_1e5_m_per_s": 2.49, "resistivity_times_mean_free_path_1e-16_ohm_m2": 17.9, "lowest_plasma_frequency_eV": 2.65, "highest_plasma_frequency_eV": 2.7, "resistivity_times_mean_free_path_along_best_axis_1e-16_ohm_m2": 17.0, "resistivity_times_mean_free_path_along_worst_axis_1e-16_ohm_m2": 18.4, "spin_polarisation_of_current_percent": -8}, "structure": {"cell": {"a": 4.825, "c": 7.876}, "sites": [["Nb", "1a", 0, 0, 0], ["Mo", "1a", 0, 0, 0.3844], ["Mo", "1b", "1/3", "2/3", 0.4991], ["Mo", "1b", "1/3", "2/3", 0.8741], ["Fe", "1c", "2/3", "1/3", 0.4387], ["Fe", "1c", "2/3", "1/3", 0.938], ["Fe", "3d", 0.4972, 0.5028, 0.1905], ["Fe", "3d", 0.8358, 0.1642, 0.6875]], "relaxed_in": "r²SCAN", "starting_structure": "a calculated one from the Alexandria database"}, "ground_state": {"method": "r²SCAN", "program": "dft", "energy_above_hull_meV_per_atom": 120, "magnetic_order": "ferromagnetic"}, "notes_on_the_results": {"notes": ["The plasma frequency is 2.70 eV in the ab plane and 2.65 along c, with a root mean square of 2.69.", "The resistivity times λ is 18.4 × 10⁻¹⁶ Ω m² in the ab plane and 17.0 along c, with a harmonic mean of 17.9.", "The mean plasma frequency is 1.82 eV for the majority spin and 1.97 eV for the minority spin, which add in squares. In these sums the two spins have 0.30 and 0.29 states per eV and atom, with root-mean-square velocities of 2.36 and 2.62 × 10⁵ m/s. With one relaxation time, the current's spin polarisation is 8%, in favour of the minority spin."]}, "run_times": {"this_property": ["r²SCAN single point with band energies, 11 runs (12 atoms, 800 k-points, spin-polarised): from 32 s (bands at 69 k-points) to 80 s (bands at 279 k-points) on 16 vCPUs (AMD EPYC), summing to 11 min.", "BoltzTraP2, band interpolation and Boltzmann transport, 4 runs (12 atoms, 18 bands): from 7 s (69 irreducible k-points) to 17 s (1,117 irreducible k-points) on 4 vCPUs (AMD EPYC), summing to 40 s.", "Together these used 2.9 vCPU-hours."]}}